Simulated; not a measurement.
{"formula": "K2TlDyI6", "space_group": "R3", "property": "relaxed structure and formation energy", "method": {"name": "r²SCAN+rVV10", "program": "our DFT code"}, "notes": ["A learned potential took the relaxation's first steps, and DFT finished it. No distortion of lower symmetry was looked for, except any that an order of spins or orbitals brings, so the crystal may be unstable against one.", "The values with spin–orbit coupling rest on a further run, with no atom moved. All the others leave it out. In our tests on six compounds, our DFT code and VASP differed by 0.01 eV per atom on average in the coupling's effect on the formation energy.", "The hull is built from a list of measured and predicted phases of these elements, in the same method. Most of those were relaxed by a learned potential and then loosely by DFT, which in a few left the potential's cell as it was.", "A label such as K1 counts that element's sites, in the structure's order.", "Our list of phases has no other structure of this formula, so none was compared.", "Dy is calculated as trivalent, with its 4f electrons held in the core, so their moment and levels are left out. Its PAW file is pslibrary's, regenerated with an added f projector that was set by agreement with VASP.", "Holding 4f in the core leaves false steps in formation energy from one lanthanide to the next. The energy above the hull mostly cancels these steps. A frozen 4f shell overstates the lanthanides' contraction. In our r²SCAN tests against measured cells, insulators' volumes were typically 2% too large with Pr or Nd and 1 to 2% too small with Dy to Tm, against 0.5% too large with Y, La or Lu.", "The gap in r²SCAN+rVV10 is usually too narrow, but the 4f levels that are left out, above all Pr's and Tb's, can really lie inside a wide gap, and make the real one narrower still.", "With spin–orbit coupling a gap in r²SCAN+rVV10 is usually too narrow, so it needn't be nearer the real one than the gap without.", "Its values with spin–orbit coupling are our DFT code's without it, plus the changes that VASP finds in r²SCAN, since our DFT code can't add it with our PAW files that hold 4f electrons in the core."], "values": {"formation_energy_eV_per_atom": -1.44, "energy_above_hull_meV_per_atom": 39, "band_gap_eV": 3.36, "gap_is_direct": false, "least_direct_gap_eV": 3.49, "density_g_per_cm3": 4.41, "volume_Å3_per_atom": 45.47, "magnetic_order_without_4f_moments": "none", "formation_energy_with_spin_orbit_eV_per_atom": -1.41, "band_gap_with_spin_orbit_eV": 3.07, "least_direct_gap_with_spin_orbit_eV": 3.16, "dimensions_of_bonding": 3, "is_polar": true, "nearest_neighbours_Å": {"Dy–I": 3.02, "Tl–I": 3.37, "K–I": 3.45}, "neighbours": {"K1": "6 I (3 at 3.45 and 3 at 3.57 Å) [KI₆ octahedron, angles 73 to 107°]", "K2": "6 I (3 at 3.47 and 3 at 3.59 Å) [KI₆ octahedron, angles 72 to 112°]", "Tl": "6 I (3 at 3.37 and 3 at 3.50 Å) [TlI₆ octahedron, angles 85 to 100°]", "Dy": "6 I (3 at 3.02 and 3 at 3.04 Å) [DyI₆ octahedron]", "I1": "1 Dy at 3.02 Å, 2 K at 3.47 and 3.57 Å and 1 Tl at 3.50 Å", "I2": "1 Dy at 3.04 Å, 1 Tl at 3.37 Å and 2 K at 3.45 and 3.59 Å"}, "lowest_mixture_of_other_formulas": [{"formula": "K2DyI5", "space_group": "Pnma", "share_of_atoms": 0.8, "formation_energy_eV_per_atom": -1.667, "structure_is_by_analogy": true}, {"formula": "TlI", "space_group": "Cmcm", "share_of_atoms": 0.2, "formation_energy_eV_per_atom": -0.724, "structure_is_from": "the Materials Project"}], "energy_above_that_mixture_meV_per_atom": 39}, "structure": {"cell": {"a": 8.556, "c": 21.512}, "sites": [["K", "3a", 0, 0, 0], ["K", "3a", 0, 0, 0.4839], ["Tl", "3a", 0, 0, 0.2005], ["Dy", "3a", 0, 0, 0.6917], ["I", "9b", 0.0214, 0.3976, 0.4365], ["I", "9b", 0.0596, 0.6849, 0.2735]], "relaxed_in": "r²SCAN+rVV10", "before_relaxation": {"source": "a calculated one from the Alexandria database", "space_group": "R3", "cell": {"a": 8.66, "c": 22.457}, "sites": [["K", "3a", 0, 0, 0], ["K", "3a", 0, 0, 0.4892], ["Tl", "3a", 0, 0, 0.201], ["Dy", "3a", 0, 0, 0.6929], ["I", "9b", 0.0217, 0.398, 0.4344], ["I", "9b", 0.065, 0.6912, 0.2768]]}}, "notes_on_the_results": {"notes": ["Through its 6 I, Tl shares corners with 6 Dy. Through its 6 I, Dy shares corners with 6 Tl. That count leaves out K.", "The formation energy is relative to bcc K, hcp Tl, hcp Dy (taken without spin, though weak 5d moments would lower that metal by about 20 meV per atom in r²SCAN with 4f frozen) and solid I₂.", "No moments survive from a start with parallel spins.", "The band gap is indirect, from a point near k = (0, 0, 0.8) to the zone-boundary point k = (0.5, 0, 0.5). The least direct gap lies at the zone-boundary point k = (0.5, 0, 0.5). Here k is in the reciprocal axes of the conventional cell.", "In VASP's r²SCAN, the gap with spin–orbit coupling is 3.12 eV, against 3.40 eV without it. Its band edges weren't searched for again with spin–orbit coupling, so its gap with that may be too wide."], "on_the_method": {"known_error": "On compounds with a large volume per atom in our tests, it missed measured formation enthalpies by 0.06 eV per atom and volumes by 1.7% on average. Its competing phases and elements may have used any of our builds. Put on one zero, their energies agreed within 0.13 meV per atom in nine of ten, but about one magnetic run in fifty ended in another state."}}, "run_times": {"relaxation_and_ground_state": ["The learned potential PET-OMat, first guess at the structure, which DFT may not use (10 atoms): 10 s on 4 vCPUs (Intel Xeon).", "Our DFT code, r²SCAN+rVV10 single point (10 atoms, 25 k-points, spin-polarised): 39 s on 4 vCPUs (Intel Xeon).", "Our DFT code, r²SCAN+rVV10 relaxation, 2 runs (10 atoms): 17 s (25 k-points, 6 steps) and 19 s (98 k-points, 2 steps) on 16 vCPUs (Intel Xeon).", "Our DFT code, r²SCAN+rVV10 single point with band energies, 2 runs (10 atoms, 3×3×3 k-mesh): 8 s (bands at 37 k-points) and 17 s (bands at 45 k-points) on 16 vCPUs."]}}